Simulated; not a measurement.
{"formula": "Ti5Bi4", "space_group": "I4/m", "property": "magnetic moments under pressure", "method": {"name": "r²SCAN, from cells of slightly less and more volume with the shape and atoms relaxed, at 0 K", "program": "dft", "known_error": "In our tests of r²SCAN on three strongly magnetic metals, the net moment's fall with pressure was within 12% of the measured one in two of them, but three times too small in YFe₂, and in 29 crystals whose d ln m/d ln V was 1 or more, another meta-GGA found no magnetic order in half, and typically differed by a factor of two in the rest."}, "notes": ["The values leave out spin–orbit coupling.", "The remaining notes are on the crystal's structure and ground state.", "r²SCAN can give a metal moments that are too large, or that the real one lacks, and can choose the wrong order."], "caution": "Some of these results are doubtful; see the notes after them.", "structure": {"cell": {"a": 10.535, "c": 3.886}, "sites": [["Ti", "2a", 0, 0, 0], ["Ti", "8h", 0.3167, 0.3873, 0], ["Bi", "8h", 0.0637, 0.2818, 0]], "relaxed_in": "r²SCAN", "starting_structure": "a calculated one from the Alexandria database"}, "values": {"log_moment_slope_with_log_volume": 1.18, "hydrostatic_bulk_modulus_GPa": 55.3}, "ground_state": {"method": "r²SCAN", "program": "dft", "energy_above_hull_meV_per_atom": 0, "magnetic_order": "ferromagnetic"}, "notes_on_the_results": {"notes": ["With 2% less and more volume (steps of 0.02 in ln V), and the shape and atoms relaxed, in the same magnetic order, the pressure changes by +1.16 and −1.05 GPa, which is a bulk modulus of 55.3 GPa. Each 1% of volume changes a by 0.29% and c by 0.42%.", "The integral of the spin density's size, which is 0.71 μB per atom, changes by −2.46% when squeezed and by +2.24% when stretched, so d ln m/d ln V is 1.18. The net moment changes by −0.110 and +0.093 μB per formula unit.", "Its elastic constants didn't settle whether the structure is mechanically stable, and these results are for it with its symmetry kept."]}, "run_times": {"this_property": ["r²SCAN relaxation in a fixed cell, 5 runs (9 atoms, 648 k-points, spin-polarised): from 22 s (1 step) to 40 s (3 steps) on 16 vCPUs (AMD EPYC), summing to 2.6 min."]}}